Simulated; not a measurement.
{"property": "core-level binding energies and their shifts (XPS)", "molecule": "Ti(OiPr)4", "molecule_name": "tetraisopropoxotitanium", "structure_from": "One conformer of a single free molecule, which r²SCAN+rVV10 in our DFT code relaxed from the learned potential OrbMol's. Some such vapours are largely dimers, and some of these compounds may never have been made.", "series": ["Core levels of compounds of Ti, as free molecules, changing the ligands", "Core levels of the compounds M(OiPr)4, as free molecules, changing the central atom M"], "definition": "A binding energy is the energy that takes one electron out of that atom's core shell, with the other electrons relaxed and the nuclei held, as in the main line of an X-ray photoelectron spectrum (XPS). It counts from the vacuum level. A shift is this line less the other, so that a positive one is a higher binding energy. Its initial-state part is the change in the depth of the shell's Kohn–Sham level without a hole, and its final-state part is the rest, which is negative where the hole is better screened. Satellites, multiplets and vibrations are left out.", "method": "Plane-wave PAW DFT in VASP 6.6.1, in r²SCAN, HSE06, RPBE and PBEsol, all on that one structure, with a cutoff of 450 eV, real-space projectors, Gaussian smearing of 0.05 eV and a cube 20 Å wide, with the Coulomb kernel cut off. The PAW files are Ti_sv, C, O and H. Each energy is the difference of two self-consistent total energies, with and without the hole (ΔSCF). The hole is spherical and has no spin, and the rest of the core is frozen. The runs have no spin. The electron leaves the molecule. With a hole the bands' fillings are held, with few or no empty bands, so VASP's warnings of too few bands and of their order are expected. The energy is minimised until a step gains under 3 meV, or for at most 40 steps (twice, if those still gain over 30), in PBEsol from the ground state's orbitals, and then in each other functional from the last one's. That aims at the state which grows out of the ground state, though where the hole pulls an empty level down, electrons can drift into it. Charges are Bader's, from critic2, and count the hole's own. They're only a rough guide to a shift, since a hole makes its atom's basin swell, and the border between two atoms of one element moves easily.", "scale": "The calculation gives only differences, so each functional is made to match one measured line of each element, which no shift depends on: Ti 2p3/2 at 453.8 eV from the Fermi level in titanium (as given by the X-Ray Data Booklet), with HSE06 made to match r²SCAN on TiCl4 gas instead; C 1s at 290.84 eV in CH4 gas (as given by Wang and Chong, 2025); O 1s at 539.9 eV in H2O gas (as given by Ozaki et al., 2016). ", "known_errors": "Our lab check was on free molecules. r²SCAN missed 90 measured shifts between two gases or two atoms of one by 0.14 eV on average, or 7% of their mean size (HSE06 by 0.16 eV, RPBE by 0.21 eV and PBEsol by 0.17 eV), and by 0.8 at most, and had the right sign in 86 of the 86 of 0.2 eV or more. That met our own marks. A transition metal's own line in a compound is less sure: r²SCAN missed 6 measured shifts of Ti, Cr, Fe and Co between gases by 0.45 eV on average, or 18% (HSE06 by 0.30 eV). The scale of Ti is set in a metallic crystal, and carries over to other materials less well. On such scales r²SCAN's binding energies of gases were off from measurements by -0.1 to +0.1 eV for Sn, -1.2 to -0.3 eV for Ti, -1.1 to -0.3 eV for Cr, +0.3 to +0.4 eV for Fe and +0.2 to +0.9 eV for Co (at most 0.3%), and no other element was tested. A distance between such a line and another element's has that error too, and shifts between like compounds should be surer. On the molecules by which we chose the PAW files, r²SCAN's shifts differed on average from those of all-electron PySCF, whose whole core relaxes, by 0.09 eV for Ti (3%; 3 molecules; 0.10 eV in the final-state part alone), 0.05 eV for C (1%; 10 molecules; 0.03 eV in the final-state part alone) and 0.03 eV for O (2%; 8 molecules; 0.05 eV in the final-state part alone). A line also depends on its structure: bonds 0.02 Å shorter moved one molecule's Hf 4f by 0.22 eV.", "lines": [{"line": "Ti 2p3/2", "atom": "Ti1", "which_is": "Ti bonded to 4 O", "atoms_like_it_with_itself": 1, "bond_lengths_ang": {"O": [1.8, 1.8, 1.81, 1.81]}, "binding_energy_eV": {"r²SCAN": 462.3, "HSE06": 462.47, "RPBE": 462.0, "PBEsol": 461.98}, "shifts": [{"from": "free TiCl4's Ti bonded to 4 Cl", "eV": {"r²SCAN": -2.66, "HSE06": -2.48, "RPBE": -2.6, "PBEsol": -2.58}, "initial-state_part_in_r²SCAN_eV": -2.7, "final-state_part_in_r²SCAN_eV": 0.04}], "in_r²SCAN": {"bader_charge_without_and_with_the_hole_e": [2.23, 2.02]}}, {"line": "C 1s", "atom": "C2", "which_is": "C bonded to 3 H and C", "atoms_like_it_with_itself": 8, "bond_lengths_ang": {"H": [1.09, 1.09, 1.09], "C": [1.52]}, "binding_energy_eV": {"r²SCAN": 290.14, "HSE06": 290.16, "RPBE": 290.08, "PBEsol": 290.15}, "shifts": [{"from": "free CH4's C bonded to 4 H", "eV": {"r²SCAN": -0.7, "HSE06": -0.68, "RPBE": -0.76, "PBEsol": -0.69}, "initial-state_part_in_r²SCAN_eV": 0.18, "final-state_part_in_r²SCAN_eV": -0.88}], "in_r²SCAN": {"bader_charge_without_and_with_the_hole_e": [0.03, -1.11], "range_of_the_like_atoms'_initial-state_shifts_from_this_one_eV": [-0.13, 0.14]}}, {"line": "C 1s", "atom": "C3", "which_is": "C bonded to H, O and 2 C", "atoms_like_it_with_itself": 4, "bond_lengths_ang": {"H": [1.1], "O": [1.41], "C": [1.52, 1.52]}, "binding_energy_eV": {"r²SCAN": 291.73, "HSE06": 291.81, "RPBE": 291.61, "PBEsol": 291.76}, "shifts": [{"from": "free CH4's C bonded to 4 H", "eV": {"r²SCAN": 0.89, "HSE06": 0.97, "RPBE": 0.77, "PBEsol": 0.92}, "initial-state_part_in_r²SCAN_eV": 2.01, "final-state_part_in_r²SCAN_eV": -1.12}], "in_r²SCAN": {"bader_charge_without_and_with_the_hole_e": [0.6, -0.51], "range_of_the_like_atoms'_initial-state_shifts_from_this_one_eV": [-0.14, 0.16]}}, {"line": "O 1s", "atom": "O4", "which_is": "O bonded to C and Ti", "atoms_like_it_with_itself": 4, "bond_lengths_ang": {"C": [1.41], "Ti": [1.8]}, "binding_energy_eV": {"r²SCAN": 536.33, "HSE06": 536.34, "RPBE": 536.18, "PBEsol": 536.44}, "shifts": [{"from": "free H2O's O bonded to 2 H", "eV": {"r²SCAN": -3.57, "HSE06": -3.56, "RPBE": -3.72, "PBEsol": -3.47}, "initial-state_part_in_r²SCAN_eV": -0.69, "final-state_part_in_r²SCAN_eV": -2.88}], "in_r²SCAN": {"bader_charge_without_and_with_the_hole_e": [-1.17, -0.69], "range_of_the_like_atoms'_initial-state_shifts_from_this_one_eV": [-0.24, 0.21]}}], "agreement_of_the_functionals": {"shifts_whose_sign_they_agree_on": 4, "shifts_whose_sign_they_disagree_on": 0, "their_mean_span": "0.18 eV, or 9% of the shifts' mean size"}, "structure": {"about": "In Å. The atoms with lines are numbered.", "atoms": ["Ti1 0.00 0.00 0.00", "C2 2.16 -2.92 0.42", "C3 -2.85 -0.11 -1.18", "O4 -1.70 0.33 -0.48", "C -1.86 -0.18 3.11", "C -0.34 -0.09 3.10", "C 0.31 -1.18 3.94", "O 0.14 -0.19 1.78", "H -2.29 0.59 2.48", "H -2.18 -1.15 2.73", "H -2.24 -0.06 4.13", "H -0.04 0.89 3.49", "H 0.01 -2.17 3.57", "H 1.39 -1.10 3.90", "H -0.01 -1.10 4.98", "C -2.45 -0.75 -2.50", "C -3.66 -1.05 -0.30", "H -1.87 -0.05 -3.10", "H -1.83 -1.63 -2.31", "H -3.33 -1.05 -3.07", "H -3.45 0.79 -1.39", "H -3.92 -0.57 0.64", "H -4.57 -1.36 -0.81", "H -3.07 -1.94 -0.08", "C -0.24 -3.61 0.09", "C 0.95 -2.87 -0.50", "O 0.60 -1.52 -0.76", "H 0.00 -4.66 0.27", "H -0.53 -3.15 1.04", "H -1.10 -3.55 -0.58", "H 1.21 -3.32 -1.46", "H 1.92 -2.45 1.38", "H 3.00 -2.38 -0.03", "H 2.46 -3.95 0.60", "C 3.34 0.87 -0.15", "C 2.28 1.96 -0.21", "C 2.19 2.75 1.08", "O 1.02 1.41 -0.52", "H 4.33 1.30 0.01", "H 3.35 0.29 -1.07", "H 3.12 0.19 0.69", "H 2.53 2.65 -1.03", "H 3.14 3.24 1.31", "H 1.42 3.51 1.01", "H 1.94 2.08 1.91"]}, "run_times": ["the ground state of a molecule in VASP, in PBEsol and then RPBE and then r²SCAN and then HSE06 (45 atoms): 649 s on 16 vCPUs (AMD EPYC).", "a core hole of a molecule in VASP, in PBEsol and then RPBE and then r²SCAN and then HSE06, 4 runs (45 atoms): 549 to 603 s each on 16 vCPUs (AMD EPYC)."]}